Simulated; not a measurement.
{"formula": "Se", "space_group": "P3_121", "property": "point defect", "of": {"defect": "N on Se's site"}, "method": {"name": "r²SCAN+rVV10 supercell at one k-point, searched from several starting structures in PBEsol, corrected for its size, and set against HSE06's band edges", "program": "VASP 6.6.1, with our DFT code for the band edges and the permittivity, and pydefect 0.10.1 for the correction", "known_error": "Twenty-four acceptors' levels were 0.26 eV from measured ones on average, and mostly too deep; formation energies were 0.5 eV off for Schottky and Frenkel pairs, nearly all in halides, and a like calculation of neutral oxygen vacancies was 0.8 eV off."}, "notes": ["Charges from +1 to −1 were calculated, in a supercell of 54 atoms whose images lie 12.5 Å apart. There, at one mean-value k-point, away from Γ, VASP relaxed eight defect structures with PBEsol, and then, with r²SCAN+rVV10, the best at each charge that the defect held. A relaxation stops, often at its first step in the second functional, once it is predicted to gain under 4 meV more in the first or 8 meV in the second, and that gain is counted. One that runs out of steps may have up to 50 meV left. The size correction (after Kumagai and Oba) uses a static permittivity of 9.9 to 15.6 by axis.", "N₂ is taken as no richer than at 1000 K and 1 bar, and all else is at 0 K."], "caution": "Some of these results are doubtful; see the notes after them.", "values": {"host_band_gap_eV": 1.57, "stable_charges": [1, 0, -1], "transition_levels": [{"charges": "+1/0", "above_valence_band_eV": 0.19, "below_conduction_band_eV": 1.38}, {"charges": "0/-1", "above_valence_band_eV": 0.6, "below_conduction_band_eV": 0.97}], "formation_energy_with_fermi_level_at_valence_band_top_eV": {"+1": 3.37, "0": 3.56, "-1": 4.16}, "formation_energy_with_fermi_level_in_mid_gap_eV": 3.37, "growth_for_these_energies": {"favours_the_defect": "most", "chemical_potentials_from_elements_at_0_K_eV": {"N": -1.03, "Se": 0.0}, "in_equilibrium_with": ["N₂ gas at 1000 K and 1 bar"]}, "unpaired_electrons": {"+1": 0, "0": 1, "-1": 0}, "capture_of_a_carrier": {"charge_before": 0, "captures": "electron", "zero_phonon_line_eV": 0.97, "relaxation_energy_eV": 0.34, "mean_phonon_energy_meV": 36, "huang_rhys_factor": null, "classical_barrier_to_nonradiative_capture_eV": 0.29, "emission_peak_if_radiative_eV": 0.63, "emission_width_at_300_K_eV": 0.34}}, "structure": {"cell": {"a": 4.299, "c": 5.036}, "sites": [["Se", "3a", 0.2282, 0, "1/3"]], "relaxed_in": "r²SCAN+rVV10", "starting_structure": "a measured one from the Crystallography Open Database"}, "ground_state": {"method": "r²SCAN+rVV10", "program": "our DFT code", "energy_above_hull_meV_per_atom": 0, "magnetic_order": "none"}, "notes_on_the_results": {"notes": ["Aligned by the mean electrostatic potential, HSE06's valence-band top lies 0.20 eV below r²SCAN+rVV10's, and its conduction-band bottom 0.31 eV above r²SCAN+rVV10's, whose gap is 1.06 eV with the supercell's settings. Unless it is said below, a deep level stays put while those edges move, so its depth changes by that edge's shift.", "At a charge of −1, it has 2 Se at 1.82 to 1.86 Å, where Se had 2 Se at 2.39 Å, and lies 0.3 Å off the site. At a charge of 0, with one unpaired electron and 58% of the atoms' spin on one N and one Se, it has 2 Se at 1.79 Å, where Se had 2 Se at 2.39 Å, and lies 0.7 Å off the site. At a charge of +1, it has 2 Se at 1.73 to 1.77 Å, where Se had 2 Se at 2.39 Å, and lies 0.9 Å off the site.", "At a charge of 0 the defect can capture an electron from the conduction-band bottom, which frees 0.97 eV. The atoms then move, by 5.2 amu^½ Å in mass-weighted distance, and give 0.34 eV to phonons, so the emission peaks at 0.63 eV. Of that relaxation, 0.02 eV is the correction for the cell's size, mostly for the ions' polarisation beyond it. The motion and its forces are only those within the cell. By the forces that set off that motion, the phonons' mean energy is 36 meV, and so the Huang–Rhys factor is 9.3. That makes the band 0.26 eV wide at half its height in the cold, and 0.34 eV at 300 K. The two states' parabolas cross 0.29 eV up, which is the classical barrier to capture without light. Any error in HSE06's gap passes into these energies. Stiff modes rule the phonons' mean energy, and far softer ones the atoms' motion, so that Huang–Rhys factor can't be trusted. In our tests in GaN, this method's emission peaks were 0.15 to 0.9 eV too low.", "The level (+1/0) lies inside r²SCAN's own valence band, and would leave the gap if it moved with that edge to HSE06's. Only the nearest neighbours are listed, so longer bonds may be left out.", "The remaining notes are on the crystal's structure and ground state.", "At its size, the gap in r²SCAN+rVV10 is typically 20 to 40% too narrow, by our tests, and can be under half the real one."]}, "run_times": {"this_property": ["Our DFT code, r²SCAN single point, 2 runs (3 atoms): 6 s (135 k-points) and 7 s (486 k-points) on 4 vCPUs (AMD EPYC).", "Our DFT code, r²SCAN single point with band energies, 6 runs (3 atoms): from 5 s (135 k-points, bands at 32 k-points) to 8 s (135 k-points, bands at 106 k-points) on 4 vCPUs (AMD EPYC), summing to 39 s.", "Our DFT code, HSE06 single point with band energies (3 atoms, 243 k-points, bands at 5 k-points): 43 s on 16 vCPUs (AMD EPYC).", "Our DFT code, r²SCAN DFPT Γ-point phonons, permittivity and Born charges with their ground state (3 atoms, 288 k-points, 12×12×12 k-mesh for the density and further k-points of its own for the field's response): 79 s on 4 vCPUs (AMD EPYC).", "pydefect, finite-size charge corrections, 9 runs: 2 to 3 s each on 4 vCPUs (AMD EPYC), summing to 20 s.", "Its runs, timed or not, include those on the perfect crystal, and any on an element, but not those behind its hull of competing phases."]}}